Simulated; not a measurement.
{"formula": "CsNa8B21O36", "space_group": "I-4", "property": "point defect", "of": {"defect": "Cs vacancy"}, "method": {"name": "HSE06 supercell at one k-point, with the atoms held where r²SCAN left them after a search in PBEsol, and corrected for its size", "program": "VASP 6.6.1, with our DFT code for the band gap and the permittivities, and pydefect 0.10.1 for the correction", "known_error": "This sort of defect wasn't checked systematically, but donors' levels deeper than 0.1 eV were 0.3 eV from measured ones on average, and anion vacancies' 0.5 eV; it binds localised holes less deeply than our study in r²SCAN, by up to 2 eV in the widest gaps."}, "notes": ["Charges from +1 to −1 were calculated, in a supercell of 132 atoms whose images lie 11.1 Å apart. There, at one mean-value k-point, away from Γ, VASP relaxed five defect structures with PBEsol, and then, with r²SCAN, the best at each charge that the defect held. A relaxation stops, often at its first step in the second functional, once it is predicted to gain under 4 meV more in the first or 8 meV in the second, and that gain is counted. One that runs out of steps may have up to 50 meV left. The size correction (after Kumagai and Oba) uses a static permittivity of 7.7 to 8.4 by axis.", "The remaining notes are on the crystal's structure and ground state.", "The gap in r²SCAN is typically 20 to 30% too narrow, by our tests."], "caution": "Some of these results are doubtful; see the notes after them.", "structure": {"cell": {"a": 15.045, "c": 6.599}, "sites": [["Cs", "2a", 0, 0, 0], ["Na", "8g", 0.1025, 0.3925, 0.9528], ["Na", "8g", 0.1734, 0.2119, 0.262], ["B", "2c", 0, 0.5, 0.25], ["B", "8g", 0.0177, 0.7851, 0.4811], ["B", "8g", 0.0463, 0.7374, 0.8413], ["B", "8g", 0.0878, 0.6135, 0.0722], ["B", "8g", 0.1044, 0.2131, 0.7226], ["B", "8g", 0.1182, 0.7688, 0.1728], ["O", "8g", 0.0258, 0.4225, 0.3735], ["O", "8g", 0.0414, 0.8021, 0.2892], ["O", "8g", 0.0501, 0.2436, 0.8709], ["O", "8g", 0.0559, 0.6407, 0.8878], ["O", "8g", 0.0708, 0.1952, 0.5305], ["O", "8g", 0.0722, 0.7503, 0.626], ["O", "8g", 0.1034, 0.7909, 0.9629], ["O", "8g", 0.1286, 0.6708, 0.2031], ["O", "8g", 0.193, 0.2024, 0.7541]], "relaxed_in": "r²SCAN", "starting_structure": "a calculated one from the Open Quantum Materials Database"}, "values": {"host_band_gap_eV": 6.55, "stable_charges": [0, -1], "further_charges_may_be_stable": true, "transition_levels": [{"charges": "0/-1", "above_valence_band_eV": 0.87, "below_conduction_band_eV": 5.68}]}, "ground_state": {"method": "r²SCAN", "program": "our DFT code", "energy_above_hull_meV_per_atom": 0, "magnetic_order": "none"}, "notes_on_the_results": {"notes": ["VASP then ran HSE06 on two of the defect's structures and on the perfect cell, with the atoms held. Those are the states that were stable in r²SCAN or might become so, and the hybrid hasn't tested any other charge. The valence-band top is the perfect cell's highest level, moved by r²SCAN's step from its k-point to the true top, and the gap of 6.6 eV is HSE06's by our DFT code.", "As the Fermi level rises through the gap, the defect's charge goes from 0 to −1. (0/−1) lies 0.87 eV above the valence-band top and 5.68 eV below the conduction-band bottom. No positive state was found to be stable in the gap (but no starting structure put a second hole into the first one's distortion).", "Counting from the valence-band top, the study from r²SCAN's energies, in the same gap, has (0/−1) at 2.12 eV. That study's energy at a charge of 0 isn't plain r²SCAN's, whose self-interaction tends to spread a carrier. The trapped hole's energy is taken from its orbital, as calculated in the same structure without that carrier.", "At a charge of −1, its 12 nearest O (at first 3.52 to 3.84 Å away) move about 0.05 Å outwards, and its 12 nearest B (at first 4.01 to 4.15 Å away) move by under 0.05 Å on average. At a charge of 0, with one unpaired electron and 78% of the atoms' spin on one O, its 12 nearest O (at first 3.52 to 3.84 Å away) move about 0.05 Å outwards, and its 12 nearest B (at first 4.01 to 4.15 Å away) move about 0.05 Å outwards.", "With self-interaction taken out, the study in r²SCAN traps a hole 2.12 eV from the valence-band top, at a charge of 0. Methods can differ by half an eV or more on such a carrier, even on one structure.", "HSE06 often makes so wide a gap too narrow, by a few tenths of an eV or, in the widest, by over 2 eV, so levels may lie further from one edge or both than is given, and one just inside the true gap may be missed."]}, "run_times": {"this_property": ["Our DFT code, r²SCAN single point (66 atoms, 24 k-points): 8 s on 16 vCPUs (AMD EPYC).", "Our DFT code, HSE06 single point (66 atoms, 3×3×3 k-mesh): 4.5 min on 32 vCPUs (Intel Xeon).", "Our DFT code, r²SCAN single point with band energies (66 atoms, 24 k-points, bands at 4 k-points): 14 s on 16 vCPUs (AMD EPYC).", "Our DFT code, r²SCAN DFPT Γ-point phonons, permittivity and Born charges with their ground state (66 atoms, 24 k-points): 1.9 h on 16 vCPUs (AMD EPYC).", "pydefect, finite-size charge corrections, 15 runs: 2 to 5 s each on 4 vCPUs, summing to 42 s.", "Its runs, timed or not, include those on the perfect crystal, and the semilocal search for the defect's structures."]}}